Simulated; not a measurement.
{"step": "NH3* + I* → NH2* + HI*", "face": "W(110)", "about": "Part of a network of reactions for the thermal atomic layer deposition of W on itself. The slab was cut from the crystal at rev-vdW-DF2's lattice (a = 3.172 Å), and is 6.7 Å thick, with its lowest 50% of atoms held. In rev-vdW-DF2's tests of this slab with Cl, CO and an adatom, a finer k-mesh than the energies' moved an energy of adsorption by up to 0.04 eV (2.1%), a wider cell (where the site was the same) by 0.010 eV (0.5%), and more held layers by 0.02 eV (0.8%), where the percentages are of those energies' mean size.", "method": "Plane-wave PAW DFT in our DFT code. rev-vdW-DF2 made the structures and vibrations, from starts that learned potentials proposed, and r²SCAN+rVV10, optB88-vdW and RPBE are single points on those structures. optB88-vdW is close kin to rev-vdW-DF2, so their agreement shows little, and RPBE has no dispersion, so it binds large fragments too weakly. A star marks what is adsorbed. Each fragment is alone in its cell on a clean face, where a film that grows is crowded and rough. Energies are electronic, with no zero-point energy unless they say so. The slab is W64, with its lowest 32 atoms held, in a cell of 1.14 nm² by 22.5 Å, with a dipole correction. Its k-mesh is 3×3 for structures and 3×3 for energies, which are extrapolated from a Gaussian smearing of 0.2 eV. Each energy had a search for lower electronic states. rev-vdW-DF2's also tested for a magnet, and the other methods have spin only where it found one. Wavenumbers are with the slab held still, so by the reduced mass the stretch of a bond to one of its atoms is too low, by up to about half where that atom is much the lighter. Reactants and products are each at their lowest found, and apart, from runs that aren't among those timed here. Atoms count as bonded within 1.22 times the sum of their covalent radii plus 0.1 Å, and hollows of different stacking aren't told apart.", "search": "The learned potential PET-MAD began 36 scans and 80 guesses with the bonds half made, and refined the lowest, which it also tried at 24 other places. Another learned potential climbed from 32 copies of the lowest tops. DFT tried 2 of the lowest paths, and a lower one may exist. Moves between sites and conformers are taken to be faster than the step. One calculator jumped between all these structures, which is the likely cause of any warning on its trajectory's energy.", "known_errors": ["Against 15 barriers of small molecules on Ru, Rh, Ir and NiAl, derived from measurements (three are those of functionals that match molecular beams, one of them RPBE), the mean absolute error was 0.41 eV (46% of the mean size) in rev-vdW-DF2, 0.50 (55%) in r²SCAN+rVV10, 0.35 (39%) in optB88-vdW and 0.16 (18%) in RPBE. On average rev-vdW-DF2 put the 7 from the gas 0.56 eV (77%) too low, the 5 splittings on the surface 0.29 eV (31%) too low and the 3 recombinations 0.28 eV (22%) too high. In rev-vdW-DF2, 29 differences between them of over 0.2 eV (0.87 on average) were 58% off, and 86% had the right sign. So rev-vdW-DF2 missed our pass mark (0.2 eV and 25%, with differences under 50% off and 85% right in sign). RPBE met it. Trends between faces are barely tested. No measured case had a halogen, a precursor or a large ligand, or was on Mo or a silicide.", "A random 162 steps were searched again on PET-MAD alone, about three times as hard and from another seed. In rev-vdW-DF2 its top was over 0.1 eV lower (about 14% of a typical barrier) in 24, and that much higher in 11. Only 10 of the lower ones were converged saddles that lead to the products, and those were at most 0.5 eV lower.", "As a test of the program alone, VASP made r²SCAN+rVV10 single points on the same structures for 1099 steps of smaller fragments without spin. Its barriers differed from our DFT code's by a mean 0.004 eV (0.6% of their mean size), and by at most 0.03."], "outcome": "The top is a saddle that was converged on DFT's forces, with a negative curvature along its mode. DFT relaxations from its two sides gave the structures before and after it. Those could stop at 0.05 eV/Å, so either may be a shelf and no true minimum.", "top_above_the_reactants_eV": {"r²SCAN+rVV10": 2.3, "optB88-vdW": 2.1, "RPBE": 2.18}, "reaction_energy_eV": {"rev-vdW-DF2": 1.52, "r²SCAN+rVV10": 1.65, "optB88-vdW": 1.53, "RPBE": 1.62, "range": "0.13 eV, 8% of their mean size (0.13 eV without RPBE)", "signs": "agree"}, "rates": {"about": "By transition-state theory, at kT/h over the highest in free energy of the top and the two sides, with no tunnelling, diffusion or count of equivalent paths. Where two fragments meet, a constant is per site, and is to be multiplied by both coverages. The adsorbate's atoms vibrate harmonically on a rigid slab, with imaginary modes and those under 50 cm⁻¹ raised to that, which understates the entropy of what is loosely bound.", "°C": [200, 300, 400], "forward": {"rev-vdW-DF2_zero_point_change_to_the_top_eV": -0.21, "rev-vdW-DF2_prefactor_over_the_top_at_300_°C_per_s": "2.8e+12", "log10_rate_constant_per_s": {"rev-vdW-DF2": [-8.0, -4.4, -1.8], "r²SCAN+rVV10": [-9.9, -6.0, -3.2], "optB88-vdW": [-7.7, -4.2, -1.6], "RPBE": [-8.6, -4.9, -2.3], "range": [2.2, 1.8, 1.6], "range_without_RPBE": [2.2, 1.8, 1.6]}}, "backward": {"rev-vdW-DF2_zero_point_change_to_the_top_eV": -0.04, "rev-vdW-DF2_prefactor_over_the_top_at_300_°C_per_s": "1.4e+13", "log10_rate_constant_per_s": {"rev-vdW-DF2": [7.1, 8.2, 9.0], "r²SCAN+rVV10": [6.6, 7.8, 8.6], "optB88-vdW": [7.5, 8.5, 9.2], "RPBE": [7.6, 8.6, 9.3], "range": [1.0, 0.8, 0.7], "range_without_RPBE": [0.9, 0.7, 0.6]}}}, "in_rev-vdW-DF2": {"apart": {"NH3*": "N to 1 W", "I*": "I to 3 W", "HI*": "I to 2 W", "NH2*": "N to 2 W"}, "along_the_path": {"before": {"eV_against_the_top_on_the_structures_mesh": -2.09, "parting_N1–H2_Å": 1.03, "forming_H2–I5_Å": 3.23, "bonded": "N to 1 W; I to 3 W"}, "top": {"eV_against_the_top_on_the_structures_mesh": 0.0, "parting_N1–H2_Å": 2.22, "forming_H2–I5_Å": 1.74, "bonded": "N to 1 W; I to 2 W"}, "after": {"eV_against_the_top_on_the_structures_mesh": -0.03, "parting_N1–H2_Å": 2.86, "forming_H2–I5_Å": 1.73, "bonded": "N to 1 W; I to 2 W"}}, "at_the_top": {"bonds_to_the_slab_Å": {"N1–W(s)": [2.01], "I5–W(s)": [2.85, 2.88]}, "own_bonds_Å": {"N1–H3": 1.02, "N1–H4": 1.02, "H2–I5": 1.74}, "bader_charge_e": -0.46, "bader_charges_e": {"N1": -1.15, "H2": -0.04, "H3": 0.37, "H4": 0.36, "I5": 0.0}, "work_function_eV": {"clean": 5.02, "with_it": 4.17}, "d_band_centre_of_the_bonded_atoms_when_clean_eV": 0.0, "largest_move_of_a_slab_atom_Å": 0.23, "wavenumbers_cm-1": "318i 51 61 102 128 193 428 529 550 594 637 1472 1508 3378 3476", "structure_Å": "N1 0.00 0.00 2.24; H2 -1.73 1.17 3.00; H3 0.67 0.56 2.77; H4 -0.37 -0.76 2.81; I5 -3.39 1.11 2.50; W(s) -0.06 -0.04 0.23; W(s) -2.80 -0.12 0.01; W(s) -3.74 2.55 0.04"}}, "run_times": ["a search for a fragment's poses with the learned potential PET-MAD (68 atoms): 74 s on 16 vCPUs (Intel Xeon).", "a search for a step's saddles with the learned potential PET-MAD (69 atoms): 2,850 s on 16 vCPUs (AMD EPYC).", "rev-vdW-DF2 search for a saddle and its ends in our DFT code, with the learned potential PET-MAD choosing the steps, 2 runs (69 atoms): 1,276 to 1,550 s each on 16 vCPUs (AMD EPYC, Intel Xeon).", "rev-vdW-DF2 relaxation of a slab in our DFT code (64 atoms): 78 s on 16 vCPUs (Intel Xeon).", "rev-vdW-DF2 single point on a slab in our DFT code, with a search for lower electronic states, 3 runs (64 to 69 atoms): 35 to 536 s each on 16 vCPUs (AMD EPYC, Intel Xeon).", "r²SCAN+rVV10 single point on a slab in our DFT code, with a search for lower electronic states, 2 runs (64 to 69 atoms): 196 to 388 s each on 16 vCPUs (Intel Xeon).", "optB88-vdW single point on a slab in our DFT code, with a search for lower electronic states, 2 runs (64 to 69 atoms): 44 to 75 s each on 16 vCPUs (AMD EPYC).", "RPBE single point on a slab in our DFT code, with a search for lower electronic states, 2 runs (64 to 69 atoms): 36 to 47 s each on 16 vCPUs (AMD EPYC).", "searches for saddles and their ends with a learned potential, and not DFT (69 atoms): 19 s on one shared H100.", "rev-vdW-DF2 force constants of an adsorbate by finite differences in our DFT code (69 atoms): 807 s on 16 vCPUs (AMD EPYC)."]}